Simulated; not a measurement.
{"property": "hyperfine couplings of a paramagnetic defect, as ESR and ENDOR would see them", "host": "monoclinic HfO₂", "formula": "HfO2", "defect": "Ba on a site of Hf next to F on a site of O", "symbol": "Ba_Hf–F_O", "charge": 0, "spin_S": "1/2", "lies_on": "site 2 of O's 2 kinds (3 Hf at a mean 2.08 Å in the crystal)", "method": "Every coupling is calculated by DFT, and not measured, in the plane-wave PAW program VASP 6.6.1 (a patched build), with the tensors as in Szász, Hornos, Marsman and Gali (Phys. Rev. B 88, 075202). Each is under its method's name: the screened hybrid HSE06; DD-PBE0, an unscreened hybrid with a share of 1/ε∞ = 0.22 of exact exchange (with ε∞ from r²SCAN in our DFT code); the meta-GGA r²SCAN; or the GGA PBEsol. With less exact exchange a trapped carrier tends to spread further. The cell has 144 sites, on r²SCAN's lattice from our DFT code, with the Γ point alone, a cutoff of 400 eV and the PAW files Ba_sv, F, Hf_sv and O. The starting structure and the spin came from an earlier search over sites, shapes and spins, in r²SCAN and HSE06 in our DFT code. HSE06 relaxed it at that spin, aiming at forces under 0.05 eV/Å. Each method was then made self-consistent at that one structure and spin, from HSE06's orbitals. The contact term includes VASP's perturbative term for the core's polarisation at F and O, which VASP finds with a GGA's potential in every method. It leaves out the frozen core's polarisation at Ba and Hf. No quadrupole coupling is given for Hf, as the field gradient there depends too much on the PAW file or on spin–orbit coupling. The calculation is scalar-relativistic, with no spin–orbit coupling, and so has no g shift and no orbital term. It has no vibrations either. Nuclear spins, moments and abundances are from EasySpin's table, after Stone (IAEA INDC(NDS)-0658 and 0650).", "lab_check": "For nuclei other than transition-metal guests' own, the method passed its check against 73 measured couplings of 45 centres: HSE06's median error in a coupling's size was 7%, with 65 within 30%. DD-PBE0's was 7%, r²SCAN's 10% and PBEsol's 19%. HSE06's median error in 16 measured quadrupole couplings' sizes was 8%, and 58 of 71 centres had the point group of their source's model. Signs weren't checked, and many of the measured values were read from abstracts or from others' tables. Another 8 measured centres have no finished calculation.", "known_error": "In tests in HSE06 on a few centres, the largest coupling of the atom with the most spin changed by up to 7% in a cell twice as large (5 centres, in SiC, AlN, Si₃N₄ and HfO₂), by up to 3% with a higher cutoff and finer grids (9 centres), and by under 1% when relaxed further (10). In the first two of those tests, weaker couplings changed by up to 11% and 6%. All of those were at the Γ point. For five more centres in smaller cells of InGaZnO₄, In₂O₃ and ZnO, three of them at a mean-value point, the higher cutoff and finer grids changed none by over 4%. In narrower gaps the spin reaches further, and the errors are larger: for Se⁺ in Si, in PBEsol, 512 sites on a mesh changed the nearest Si's coupling by about 20%, and a weaker one by over a factor of two. Each PAW file was tested on a few small radicals or free ions, against all-electron X2C in PySCF in the same functional, with the coupling's operator by our own code. Each isotope below has VASP's error in a for the worst test with s-like spin, and for the worst with pure p or d spin, whose a comes from polarisation alone, where there was such a test. Those errors are percentages of the all-electron HSE06 value, and a positive one lies on the side away from zero. With p or d spin, much of r²SCAN's and PBEsol's difference from HSE06 in a is this error in the core's treatment, so b and the atoms' spins compare the functionals more fairly. The field gradients weren't tested in that way. Quadrupole couplings of B, Zn, Ga, Ge and In may be somewhat off. Searching 61 defects again, with three times the random moves, found a lower state at 7 of their 183 stable charges (4%).", "definitions": "Couplings are for H = S·A·I, with the state's whole spin S, and include the sign of the isotope's magnetic moment. The isotropic part a is the contact term. The axial part b is half of the dipolar principal value of largest size, so an axial tensor has a + 2b along its axis and a − b across it. At g = 2, 28.0 MHz splits a line by 1 mT. Vzz is the electric field gradient's principal value of largest size, and η is |Vxx − Vyy|/|Vzz|. In the methods other than HSE06, b and Vzz are from the principal values whose axes lie nearest to HSE06's. An atom's spin is the net spin, in electrons, of all the space that is nearer to it than to any other atom, so a vacancy's is shared among its neighbours. The parts by angular momentum are those within its PAW sphere, which misses much of a diffuse orbital and can take in some of a neighbour's. Places are in Å from the defect's middle. They and the axes are in the Cartesian frame of the primitive cell below. A small v is a vacancy.", "notes": ["In the search this charge was never the lowest, at any Fermi level in the gap, so it would be seen only out of equilibrium, as after light or irradiation."], "structure_in_HSE06": {"in_words": "One Ba lies 0.40 Å from a 7-fold site of Hf, with 1 F at 2.40 Å and 7 O at 2.40 to 3.25 Å. One F lies 0.33 Å from a 3-fold site of O, with 2 Hf at 2.06 to 2.19 Å, 2 O at 2.39 to 2.55 Å and 1 Ba at 2.40 Å. Those two atoms are 2.40 Å apart. Of the host's other atoms, these have drawn together: O–Hf from 3.57 to 2.88 Å.", "atoms_as_element_x_y_z_spin": ["Ba -0.47 -1.06 0.30 0.02", "F 0.47 1.06 -0.30 0.00", "Hf 2.32 1.93 -0.02 0.00", "Hf -0.33 1.45 -2.30 0.00", "O 1.47 2.48 -1.94 0.00", "O -1.62 -2.49 -1.25 0.00", "O 1.75 -1.93 0.84 0.43", "O -2.00 -2.52 1.67 0.00", "O 0.14 -0.10 2.55 0.00", "O 1.04 3.35 0.68 0.00", "O -1.87 0.36 -1.38 0.00", "O -2.38 0.39 1.48 0.00", "O -1.36 2.94 -1.03 0.00", "O 0.86 -0.12 -2.86 0.00", "O 2.84 0.44 1.41 0.00", "O 3.54 -2.21 1.78 0.53"]}, "spin_on_all_atoms_by_element": {"HSE06": {"Ba": 0.02, "F": 0.0, "Hf": -0.03, "O": 1.01}, "DD-PBE0": {"Ba": 0.02, "F": 0.0, "Hf": -0.03, "O": 1.0}, "r²SCAN": {"Ba": 0.02, "F": 0.0, "Hf": -0.03, "O": 1.0}, "PBEsol": {"Ba": 0.03, "F": 0.0, "Hf": -0.01, "O": 0.99}}, "isotopes": {"¹³⁷Ba": {"I": "3/2", "γ/2π_MHz/T": 4.763, "Q_barn": 0.245, "natural_abundance_percent": 11.232, "tests_on_radicals": {"with s-like spin": {"all_electron_a_in_HSE06_MHz": 1901, "VASP's_error_percent": {"HSE06": 4, "r²SCAN": -5, "PBEsol": 5}}, "VASP's_error_in_b_in_HSE06_percent": 4}}, "¹⁹F": {"I": "1/2", "γ/2π_MHz/T": 40.078, "natural_abundance_percent": 100.0, "tests_on_radicals": {"with s-like spin": {"all_electron_a_in_HSE06_MHz": 999, "VASP's_error_percent": {"HSE06": -1, "r²SCAN": 7, "PBEsol": 0}}, "with pure p spin": {"all_electron_a_in_HSE06_MHz": 153, "VASP's_error_percent": {"HSE06": 32, "r²SCAN": 205, "PBEsol": 59}}, "VASP's_error_in_b_in_HSE06_percent": 1}}, "¹⁷O": {"I": "5/2", "γ/2π_MHz/T": -5.774, "Q_barn": -0.0256, "natural_abundance_percent": 0.038, "tests_on_radicals": {"with s-like spin": {"all_electron_a_in_HSE06_MHz": -275, "VASP's_error_percent": {"HSE06": 3, "r²SCAN": 15, "PBEsol": 6}}, "with pure p spin": {"all_electron_a_in_HSE06_MHz": -58.8, "VASP's_error_percent": {"HSE06": 5, "r²SCAN": 69, "PBEsol": 19}}, "VASP's_error_in_b_in_HSE06_percent": 2}}, "¹⁷⁷Hf": {"I": "7/2", "γ/2π_MHz/T": 1.728, "Q_barn": 3.37, "natural_abundance_percent": 18.6, "tests_on_radicals": {"with pure d spin": "none", "with s-like spin": {"all_electron_a_in_HSE06_MHz": 511, "VASP's_error_percent": {"HSE06": 10, "r²SCAN": 10, "PBEsol": 12}}, "VASP's_error_in_b_in_HSE06_percent": -7}}}, "about_the_shells": "No symmetry was imposed on the runs. The approximate point group has those of the crystal's operations that keep the nearby atoms within 0.07 Å (0.2 Å in a flexible network, if its bonds match), and the main spins and their couplings within 15%, in HSE06 or on a mesh if one was run. Spins and tensors are averaged over it, since the supercell and its k-point often have less symmetry than the defect. Where they split like nuclei by more than that, the group found is too low. A shell is the nuclei of one element that lie about as far from the defect's middle and whose principal values match within about 5% of the largest, by symmetry or by chance. Its values are their mean, and its place, neighbours and axis are those of one of them. Only the defect's own atoms, those with the most spin and the most strongly coupled are given, and none that lies nearly as close to the defect's image in the next cell. The values are for one frozen structure, whose spin can be gathered on fewer atoms than ESR finds. A real centre that hops or tunnels between like distortions shows their average, and one on another of the host's sites may differ.", "approximate_point_group": "C1", "shells": [{"nucleus": "¹³⁷Ba", "count": 1, "role": "the defect's own", "place_Å": "-0.47 -1.06 0.30", "from_the_nearest_atom_with_the_most_spin_Å": 4.43, "neighbours": "1 F at 2.40 Å and 7 O at 2.40 to 3.25 Å", "spin_on_each_atom": {"HSE06": 0.023, "DD-PBE0": 0.023, "r²SCAN": 0.024, "PBEsol": 0.027}, "spin_in_its_sphere_in_HSE06": {"s": 0.002, "p": 0.015, "d": 0.009}, "isotropic_a_MHz": {"HSE06": 84.4, "DD-PBE0": 84.4, "r²SCAN": 91.2, "PBEsol": 75.8}, "axial_b_MHz": {"HSE06": 27.6, "DD-PBE0": 27.9, "r²SCAN": 29.9, "PBEsol": 33.0}, "principal_values_in_HSE06_MHz": [139, 57.0, 56.6], "axis_of_b_in_HSE06": "0.89 -0.40 0.23", "quadrupole_coupling_eQVzz/h_MHz": {"HSE06": -114, "DD-PBE0": -114, "r²SCAN": -116, "PBEsol": -112}, "η_in_HSE06": 0.54}, {"nucleus": "¹⁹F", "count": 1, "role": "the defect's own", "place_Å": "0.47 1.06 -0.30", "from_the_nearest_atom_with_the_most_spin_Å": 4.95, "neighbours": "2 Hf at 2.06 to 2.19 Å and 1 Ba at 2.40 Å", "spin_on_each_atom": {"HSE06": 0.0, "DD-PBE0": 0.0, "r²SCAN": 0.0, "PBEsol": 0.0}, "isotropic_a_MHz": {"HSE06": -0.01, "DD-PBE0": -0.02, "r²SCAN": 0.0, "PBEsol": 0.08}, "core's_part_of_a_in_HSE06_MHz": 0.02, "axial_b_MHz": {"HSE06": 1.2, "DD-PBE0": 1.19, "r²SCAN": 1.12, "PBEsol": 1.07}, "principal_values_in_HSE06_MHz": [2.39, -1.37, -1.05], "axis_of_b_in_HSE06": "-0.31 0.89 -0.33"}, {"nucleus": "¹⁷O", "count": 1, "role": "the one with the most spin in HSE06", "place_Å": "3.54 -2.21 1.78", "neighbours": "1 O at 2.04 Å and 4 Hf at 2.13 to 2.76 Å", "spin_on_each_atom": {"HSE06": 0.525, "DD-PBE0": 0.521, "r²SCAN": 0.504, "PBEsol": 0.47}, "spin_in_its_sphere_in_HSE06": {"s": 0.014, "p": 0.454}, "isotropic_a_MHz": {"HSE06": -84.1, "DD-PBE0": -80.7, "r²SCAN": -109, "PBEsol": -61.8}, "core's_part_of_a_in_HSE06_MHz": 74.4, "axial_b_MHz": {"HSE06": -86.5, "DD-PBE0": -85.8, "r²SCAN": -83.2, "PBEsol": -75.2}, "principal_values_in_HSE06_MHz": [-257, 3.21, 1.58], "axis_of_b_in_HSE06": "0.86 0.07 0.51", "quadrupole_coupling_eQVzz/h_MHz": {"HSE06": -7.51, "DD-PBE0": -7.43, "r²SCAN": -6.99, "PBEsol": -6.19}, "η_in_HSE06": 0.11}, {"nucleus": "¹⁷O", "count": 1, "place_Å": "1.75 -1.93 0.84", "from_the_nearest_atom_with_the_most_spin_Å": 2.04, "neighbours": "3 Hf at 2.00 to 2.88 Å, 1 O at 2.04 Å and 1 Ba at 2.45 Å", "spin_on_each_atom": {"HSE06": 0.431, "DD-PBE0": 0.429, "r²SCAN": 0.42, "PBEsol": 0.4}, "spin_in_its_sphere_in_HSE06": {"s": 0.011, "p": 0.379}, "isotropic_a_MHz": {"HSE06": -67.0, "DD-PBE0": -63.7, "r²SCAN": -85.3, "PBEsol": -46.9}, "core's_part_of_a_in_HSE06_MHz": 62.6, "axial_b_MHz": {"HSE06": -73.0, "DD-PBE0": -72.6, "r²SCAN": -71.2, "PBEsol": -65.1}, "principal_values_in_HSE06_MHz": [-213, 6.81, 5.16], "axis_of_b_in_HSE06": "0.90 -0.19 0.39", "quadrupole_coupling_eQVzz/h_MHz": {"HSE06": -6.39, "DD-PBE0": -6.35, "r²SCAN": -6.01, "PBEsol": -5.57}, "η_in_HSE06": 0.35}, {"nucleus": "¹⁷⁷Hf", "count": 1, "place_Å": "1.78 -1.17 2.77", "from_the_nearest_atom_with_the_most_spin_Å": 2.27, "neighbours": "7 O at 1.98 to 2.36 Å", "spin_on_each_atom": {"HSE06": -0.013, "DD-PBE0": -0.012, "r²SCAN": -0.012, "PBEsol": -0.009}, "spin_in_its_sphere_in_HSE06": {"s": -0.001, "p": -0.001, "d": -0.012}, "isotropic_a_MHz": {"HSE06": -20.8, "DD-PBE0": -20.0, "r²SCAN": -19.1, "PBEsol": -15.6}, "axial_b_MHz": {"HSE06": -0.62, "DD-PBE0": -0.6, "r²SCAN": -0.58, "PBEsol": -0.43}, "principal_values_in_HSE06_MHz": [-22.0, -20.6, -19.7], "axis_of_b_in_HSE06": "-0.48 0.69 0.55"}, {"nucleus": "¹⁷⁷Hf", "count": 1, "place_Å": "2.21 -3.57 -0.21", "from_the_nearest_atom_with_the_most_spin_Å": 2.76, "neighbours": "7 O at 2.00 to 2.76 Å", "spin_on_each_atom": {"HSE06": -0.011, "DD-PBE0": -0.01, "r²SCAN": -0.009, "PBEsol": -0.006}, "spin_in_its_sphere_in_HSE06": {"p": -0.001, "d": -0.009}, "isotropic_a_MHz": {"HSE06": -15.2, "DD-PBE0": -14.7, "r²SCAN": -14.5, "PBEsol": -12.0}, "axial_b_MHz": {"HSE06": 0.34, "DD-PBE0": 0.32, "r²SCAN": 0.3, "PBEsol": 0.17}, "principal_values_in_HSE06_MHz": [-15.7, -15.5, -14.6], "axis_of_b_in_HSE06": "0.43 0.74 -0.52"}, {"nucleus": "¹⁷O", "count": 1, "place_Å": "5.68 -2.71 3.29", "from_the_nearest_atom_with_the_most_spin_Å": 2.66, "neighbours": "3 Hf at 2.05 to 2.11 Å", "spin_on_each_atom": {"HSE06": 0.022, "DD-PBE0": 0.023, "r²SCAN": 0.028, "PBEsol": 0.035}, "spin_in_its_sphere_in_HSE06": {"s": 0.001, "p": 0.019}, "isotropic_a_MHz": {"HSE06": -6.09, "DD-PBE0": -5.94, "r²SCAN": -7.74, "PBEsol": -4.84}, "core's_part_of_a_in_HSE06_MHz": 3.2, "axial_b_MHz": {"HSE06": -4.07, "DD-PBE0": -4.17, "r²SCAN": -4.95, "PBEsol": -5.59}, "principal_values_in_HSE06_MHz": [-14.2, -2.09, -1.95], "axis_of_b_in_HSE06": "0.73 -0.42 0.54", "quadrupole_coupling_eQVzz/h_MHz": {"HSE06": -0.72, "DD-PBE0": -0.69, "r²SCAN": -0.54, "PBEsol": -0.47}, "η_in_HSE06": 0.77}, {"nucleus": "¹⁷⁷Hf", "count": 1, "place_Å": "4.36 -0.77 0.40", "from_the_nearest_atom_with_the_most_spin_Å": 2.16, "neighbours": "8 O at 2.04 to 2.88 Å", "spin_on_each_atom": {"HSE06": -0.007, "DD-PBE0": -0.007, "r²SCAN": -0.007, "PBEsol": -0.005}, "spin_in_its_sphere_in_HSE06": {"p": -0.001, "d": -0.006}, "isotropic_a_MHz": {"HSE06": -9.85, "DD-PBE0": -9.58, "r²SCAN": -9.96, "PBEsol": -8.73}, "axial_b_MHz": {"HSE06": -0.52, "DD-PBE0": -0.5, "r²SCAN": -0.54, "PBEsol": -0.41}, "principal_values_in_HSE06_MHz": [-10.9, -9.52, -9.14], "axis_of_b_in_HSE06": "0.47 0.71 -0.52"}], "agreement_between_methods": {"about": "Each is against HSE06. The overlap is 1 − Σ|s − s′|/Σ(|s| + |s′|) over all atoms, and is 1 where their spins are the same. The counts and the mean are over the shells above that have a principal value of 5 MHz or more in HSE06, and the mean is of the changes' sizes, in the principal value whose axis lies nearest to that of HSE06's largest. DD-PBE0 has nearly HSE06's share of exact exchange in this host, so their agreement is little test.", "DD-PBE0": {"overlap_of_the_atoms'_spins": 0.99, "shells_with_the_same_sign_of_a": "7 of 7", "same_strongest_shell": true, "mean_change_in_the_largest_principal_value_percent": 2}, "r²SCAN": {"overlap_of_the_atoms'_spins": 0.97, "shells_with_the_same_sign_of_a": "7 of 7", "same_strongest_shell": true, "mean_change_in_the_largest_principal_value_percent": 9}, "PBEsol": {"overlap_of_the_atoms'_spins": 0.92, "shells_with_the_same_sign_of_a": "7 of 7", "same_strongest_shell": true, "mean_change_in_the_largest_principal_value_percent": 15}}, "host_crystal": {"space_group": "P2_1/c", "primitive_cell_Å": ["5.1136 0.0000 -0.0068", "0.0000 5.1816 0.0000", "-0.8647 0.0000 5.2237"], "supercell_matrix": [[-1, 2, -1], [1, 2, 1], [2, -1, -1]], "nearest_image_Å": 12.4}, "run_times": ["a rough start in PBEsol or PBEsol+U, an HSE06 relaxation, and the couplings in HSE06 and then in the three other methods, in VASP (144 atoms): 14,718 s on 16 vCPUs (AMD EPYC)."]}